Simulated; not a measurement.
{"formula": "Ba2CaSeO6", "space_group": "Fm-3m", "property": "quasiparticle band gap", "method": {"name": "G₀W₀ from r²SCAN, without phonons or spin–orbit coupling, but for the values that name the coupling", "program": "dft", "known_error": "In our tests on 25 oxides such as SnO₂, CaO and LaAlO₃, G₀W₀ from r²SCAN missed 12 measured band gaps by 0.4 eV on average, either way, and lay 0.3 above 13 edges of absorption."}, "notes": ["For the gap with spin–orbit coupling, each band edge is moved as the coupling moves it in r²SCAN.", "Excitons absorb light below this gap: by some tens of meV in a covalent semiconductor, by up to several tenths of an eV in an oxide, and by 1 to 4 eV where molecular ions or separate groups, such as NO₂⁻ or VO₄³⁻, hold them.", "The DFT code gives the quasiparticle levels, and our own scripts extrapolate them in plane waves and k-points and interpolate them onto a denser mesh of k-points.", "Coordinates of k are in the reciprocal axes of the conventional cell."], "caution": "Some of these results are doubtful; see the notes after them.", "values": {"band_gap_eV": 4.93, "gap_type": "direct, or nearly so", "valence_top_at": "Γ", "conduction_bottom_at": "Γ", "least_direct_gap_eV": 4.93, "numerical_error_eV": 0.06, "quasiparticle_weight_at_valence_top": 0.77, "quasiparticle_weight_at_conduction_bottom": 0.82, "gap_between_the_same_states_in_r²SCAN_eV": 3.07, "gap_between_the_same_states_with_bare_exchange_eV": 13.1, "band_gap_with_spin_orbit_eV": 4.93, "least_direct_gap_with_spin_orbit_eV": 4.93}, "structure": {"cell": {"a": 8.203}, "sites": [["Ba", "8c", 0.25, 0.25, 0.25], ["Ca", "4a", 0, 0, 0], ["Se", "4b", 0.5, 0.5, 0.5], ["O", "24e", 0.2785, 0, 0]], "relaxed_in": "r²SCAN", "starting_structure": "a calculated one from the Materials Project"}, "ground_state": {"method": "r²SCAN", "program": "dft", "energy_above_hull_meV_per_atom": 0, "band_gap_eV": 3.07, "magnetic_order": "none"}, "notes_on_the_results": {"notes": ["Other k-points, in another valley or along a flat band, lie so near an edge in energy that whether the gap is direct is too close to tell. Taken at face value, the valence band is 0.03 eV lower at a point near k = (0.5, 0, 0) than at Γ.", "On 64 k-points, with the screening and the empty bands cut off at 100 eV, G₀W₀'s gap is an unconverged 4.85 eV. Extrapolating the mesh, from 16 and 64 points, changes that by −0.01 eV. Extrapolating the basis, by runs with harder PAW files and cutoffs of up to 400 eV on a coarser mesh, and by a remainder that is fitted to higher cutoffs in small cells, changes it by +0.09 eV. The numerical error is about ±0.06 eV, mostly from the basis.", "Spin–orbit coupling changes r²SCAN's gap by under 0.02 eV."]}, "run_times": {"this_property": ["G₀W₀@r²SCAN quasiparticle energies with their ground state, 5 runs (10 atoms): from 6 s (16 k-points, 354 bands, 100 eV screening cutoff) to 19 s (4 k-points, 1,355 bands, 260 eV screening cutoff) on 4 vCPUs, summing to 54 s.", "G₀W₀@r²SCAN quasiparticle energies with their ground state (10 atoms, 4 k-points, 2,548 bands, 400 eV screening cutoff): 34 s on 16 vCPUs (Intel Xeon).", "r²SCAN single point with band energies (10 atoms, 4×4×4 k-mesh, bands at 4 k-points): 4 s on 4 vCPUs (Intel Xeon).", "r²SCAN+SOC single point with band energies (10 atoms, 4×4×4 k-mesh, with a search for the band edges over many further k-points): 5 s on 16 vCPUs (Intel Xeon).", "Together these used 14 vCPU-minutes."]}}